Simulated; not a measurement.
{"formula": "CuMgScTe3", "space_group": "P2_1/m", "property": "band gap", "method": {"name": "HSE06, without phonons or spin–orbit coupling, but for the values that name the coupling", "program": "dft", "known_error": "In our tests on 80 compounds of Cu or Ag, HSE06 missed the measured gap by 0.35 eV on average, and was usually too narrow."}, "notes": ["The change that spin–orbit coupling makes to the gap is from HSE06 made self-consistent with it.", "Coordinates of k are in the reciprocal axes of the conventional cell."], "structure": {"cell": {"a": 7.963, "b": 4.016, "c": 9.65, "beta": 101.85}, "sites": [["Cu", "2e", 0.0738, 0.25, 0.0751], ["Mg", "2e", 0.1995, 0.25, 0.7858], ["Sc", "2e", 0.6761, 0.25, 0.6742], ["Te", "2e", 0.07, 0.25, 0.3452], ["Te", "2e", 0.5953, 0.25, 0.3545], ["Te", "2e", 0.7303, 0.25, 0.9798]], "relaxed_in": "r²SCAN+rVV10", "starting_structure": "a calculated one from the Open Quantum Materials Database"}, "values": {"band_gap_eV": 1.0, "gap_type": "indirect", "valence_top_at": "zone-boundary point k = (0.5, 0, −0.5)", "conduction_bottom_at": "zone-boundary point k = (0, 0, 0.5)", "least_direct_gap_eV": 1.04, "least_direct_gap_at": "zone-boundary point k = (0, 0, 0.5)", "band_gap_with_spin_orbit_eV": 0.79, "least_direct_gap_with_spin_orbit_eV": 0.9}, "ground_state": {"method": "r²SCAN+rVV10", "program": "dft", "energy_above_hull_meV_per_atom": 78, "band_gap_eV": 0.5, "band_gap_with_spin_orbit_eV": 0.4, "magnetic_order": "none"}, "run_times": {"this_property": ["HSE06 single point with band energies, 3 runs (12 atoms): from 19 s (18 k-points, bands at 3 k-points) to 44 s (70 k-points, bands at 4 k-points) on 16 vCPUs (AMD EPYC), summing to 99 s.", "HSE06 single point (12 atoms, 70 k-points): 34 s on 16 vCPUs (AMD EPYC).", "HSE06+SOC single point with band energies (12 atoms, 18 k-points, bands at 3 k-points): 68 s on 32 vCPUs (AMD EPYC).", "Together these used 72 vCPU-minutes."]}}